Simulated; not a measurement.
{"formula": "Cs2GeCl6", "space_group": "Fm-3m", "property": "point defect", "of": {"defect": "O on Cl's site"}, "method": {"name": "HSE06 supercell at one k-point, with the atoms held where r²SCAN+rVV10 left them after a search in PBEsol, and corrected for its size", "program": "VASP 6.6.1, with our DFT code for the band gap and the permittivities, and pydefect 0.10.1 for the correction"}, "notes": ["Charges from +1 to −1 were calculated, in a supercell of 54 atoms whose images lie 12.4 Å apart. There, at one mean-value k-point, away from Γ, VASP relaxed twelve defect structures with PBEsol, and then, with r²SCAN+rVV10, the best at each charge that the defect held. A relaxation stops, often at its first step in the second functional, once it is predicted to gain under 4 meV more in the first or 8 meV in the second, and that gain is counted. One that runs out of steps may have up to 50 meV left. The size correction (after Kumagai and Oba) uses a static permittivity of 5.0.", "The remaining notes are on the crystal's structure and ground state.", "The gap of a halide in r²SCAN+rVV10 is typically 25 to 35% too narrow, by our tests."], "caution": "Some of these results are doubtful; see the notes after them.", "structure": {"cell": {"a": 10.147}, "sites": [["Cs", "8c", 0.25, 0.25, 0.25], ["Ge", "4a", 0, 0, 0], ["Cl", "24e", 0.2281, 0, 0]], "relaxed_in": "r²SCAN+rVV10", "starting_structure": "a measured one from the Crystallography Open Database"}, "values": {"host_band_gap_eV": 3.46, "stable_charges": [1, 0, -1], "transition_levels": [{"charges": "+1/0", "above_valence_band_eV": 1.82, "below_conduction_band_eV": 1.64}, {"charges": "0/-1", "above_valence_band_eV": 2.5, "below_conduction_band_eV": 0.97}]}, "ground_state": {"method": "r²SCAN+rVV10", "program": "our DFT code", "energy_above_hull_meV_per_atom": 0, "magnetic_order": "none"}, "notes_on_the_results": {"notes": ["VASP then ran HSE06 on three of the defect's structures and on the perfect cell, with the atoms held. Those are the states that were stable in r²SCAN or might become so, and the hybrid hasn't tested any other charge. The valence-band top is the perfect cell's highest level, moved by r²SCAN's step from its k-point to the true top, and the gap of 3.5 eV is HSE06's by our DFT code.", "As the Fermi level rises through the gap, the defect's charge goes from +1 to 0, then −1. (+1/0) lies 1.82 eV above the valence-band top and 1.64 eV below the conduction-band bottom. (0/−1) lies 2.50 eV above the valence-band top and 0.97 eV below the conduction-band bottom.", "Counting from the valence-band top, the study from r²SCAN+rVV10's energies, in the same gap, has (+1/0) at 1.59 eV; (0/−1) at 2.40 eV.", "At a charge of −1, it has 1 Ge at 1.73 Å, where Cl had 1 Ge at 2.32 Å, and lies 0.5 Å off the site. At a charge of 0, with one unpaired electron and 85% of the atoms' spin on one O, it has 1 Ge at 1.86 Å, where Cl had 1 Ge at 2.32 Å, and lies 0.6 Å off the site. At a charge of +1, it has 1 Cl at 1.70 Å and 1 Ge at 1.89 Å, where Cl had 1 Ge at 2.32 Å, and lies 2.0 Å off the site.", "At a charge of +1 it has moved so far that it is really an interstitial beside a vacancy. Only the nearest neighbours are listed, so longer bonds may be left out.", "HSE06 often makes so wide a gap too narrow, by a few tenths of an eV or, in the widest, by over 2 eV, so levels may lie further from one edge or both than is given, and one just inside the true gap may be missed."], "on_the_method": {"known_error": "Only two deep acceptors' levels were checked, which were 0.06 and 0.13 eV deeper than measured."}}, "run_times": {"this_property": ["Our DFT code, r²SCAN single point, 2 runs (9 atoms): 6 s (4×4×4 k-mesh) and 7 s (6×6×6 k-mesh) on 4 vCPUs (AMD EPYC).", "Our DFT code, r²SCAN single point with band energies, 2 runs (9 atoms, 4×4×4 k-mesh): 6 s (bands at 20 k-points) and 6 s (bands at 2 k-points) on 4 vCPUs (AMD EPYC).", "Our DFT code, HSE06 single point (9 atoms, 4×4×4 k-mesh): 11 s on 16 vCPUs (AMD EPYC).", "Our DFT code, r²SCAN single point with band energies (9 atoms, 4×4×4 k-mesh, bands at 4 k-points): 7 s on 4 vCPUs (Intel Xeon).", "Our DFT code, r²SCAN DFPT Γ-point phonons, permittivity and Born charges with their ground state (9 atoms, 4×4×4 k-mesh, further k-points of its own for the field's response): 11 s on 16 vCPUs (AMD EPYC).", "pydefect, finite-size charge corrections, 13 runs: 1 to 3 s each on 4 vCPUs (AMD EPYC), summing to 28 s.", "Its runs, timed or not, include those on the perfect crystal, and the semilocal search for the defect's structures."]}}